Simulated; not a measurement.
{"series": "A molecule breaks one of a surface atom's bonds (the etchant: HBr; the proton's relay: none; the atom's end groups: Br₂; the atom's bonds to the solid: 2; the earlier steps: 1 × HBr; the kind of bond: one to the solid)", "what_changes": "the surface and its site, and where an atom has unlike bonds the one that breaks", "about": "These values are gathered from the members' own records, and the series may have further members that aren't given here. A pair of members is compared in the methods that have both. The methods disagree on it if two put it in opposite orders, each by more than any stated margin, and it's otherwise too close to tell if one is within that margin. Signs are counted likewise. A percentage is null where the mean size is within the margin. Agreement between methods doesn't show that they're right.", "quantities": [{"quantity": "the adsorption energy, in eV", "methods_and_checks": ["Plane-wave PAW DFT on slabs in the DFT code, with no zero-point terms. A learned potential proposed the structures, r²SCAN+rVV10 converged them, and any other method is a single point on those. Where 17 saddles from the same search were set against experiments, mostly for small molecules on silicon and metals, r²SCAN+rVV10's energy from the gas was off by 0.38 eV on average (70% of their mean size), and too low in 16. Against seven measured activation energies of eliminations from silanes, halodisilanes and germanes in the gas, r²SCAN+rVV10 with zero-point terms was off by 0.18 eV on average (8%), and missed our mark on the changes between like reactions (0.28 eV off, or about 100% of their mean size). On those molecules ωB97M-V (7%) and CCSD(T) (5%) met our marks. The highest step of one atom's removal didn't predict the measured activation energies of eight whole etches of Si and SiO₂, and missed our mark. Three of those, all by halogens or their atoms, had a stage for which no path to a stable product was found, and the other five were off by 0.8 eV on average (about 80%). RPBE has no dispersion term, so can put a state that dispersion binds, as it does a large adsorbed molecule, far too high. The methods' agreement is therefore also counted without it."], "members": [{"member": "Si(100)-(2×1), with one Br on each dimer atom; site 1; (*Si)₂SiBr₂; bond to *Si (a back bond)", "note": "Its own record lists a doubt. Its layer is crowded, and the value includes that strain or its relief. ", "r²SCAN+rVV10": -0.24, "HSE06-D3(BJ)": -0.27, "rev-vdW-DF2": -0.22, "RPBE": 0.06, "ωB97M-V": -0.24}, {"member": "Si(111), with one Br on each top Si atom; site 1; (*Si)₂SiBr₂; bond to *Si (a back bond)", "note": "Its own record lists a doubt. Its path starts with one bond already parted, for which no saddle was located. Its layer is crowded, and the value includes that strain or its relief.", "r²SCAN+rVV10": -0.24, "HSE06-D3(BJ)": -0.28, "rev-vdW-DF2": -0.23, "RPBE": 0.03}], "agreement": {"margin": 0.03, "all methods but RPBE": {"on_each_member's_sign": {"agree": 2, "disagree": 0}, "on_each_pair's_order": {"agree": 0, "disagree": 0, "too_close_to_tell": 1}}, "all methods": {"on_each_member's_sign": {"agree": 0, "disagree": 1, "too_close_to_tell": 1}, "on_each_pair's_order": {"agree": 0, "disagree": 0, "too_close_to_tell": 1}}, "HSE06-D3(BJ) against r²SCAN+rVV10": {"on_each_member's_sign": {"agree": 2, "disagree": 0}, "on_each_pair's_order": {"agree": 0, "disagree": 0, "too_close_to_tell": 1}, "mean_difference": -0.035, "mean_absolute_difference_as_percent_of_the_mean_size": 14.6, "mean_absolute_difference_in_changes_between_members_as_percent_of_their_mean_size": null}, "rev-vdW-DF2 against r²SCAN+rVV10": {"on_each_member's_sign": {"agree": 2, "disagree": 0}, "on_each_pair's_order": {"agree": 0, "disagree": 0, "too_close_to_tell": 1}, "mean_difference": 0.015, "mean_absolute_difference_as_percent_of_the_mean_size": 6.2, "mean_absolute_difference_in_changes_between_members_as_percent_of_their_mean_size": null}, "RPBE against r²SCAN+rVV10": {"on_each_member's_sign": {"agree": 0, "disagree": 1, "too_close_to_tell": 1}, "on_each_pair's_order": {"agree": 0, "disagree": 0, "too_close_to_tell": 1}, "mean_difference": 0.285, "mean_absolute_difference_as_percent_of_the_mean_size": 118.8, "mean_absolute_difference_in_changes_between_members_as_percent_of_their_mean_size": null}}}]}